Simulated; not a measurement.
{"title": "H₂O(g) → OH* + H*, at two bonded surface atoms (bare Ga and bare Sb) on GaSb(110)", "sort": "dissociative adsorption", "process": "epitaxy on GaSb from the vapour, or its doping, pretreatment or contamination", "equation": "H₂O(g) → OH* + H*", "surface": "GaSb(110): unreconstructed, and the face of cleavage rather than the usual one of growth. It is clean. The site is two bonded surface atoms (Ga and Sb), which are bare. In the equation, * marks a group on the surface.", "molecules": ["water"], "series": [{"series": "dissociative adsorption, as the reaction changes (crystal: GaSb; face: (110); cover of the other sites: none; at two bonded surface atoms (bare Ga and bare Sb))", "what_changes": "the reaction", "here": "H₂O(g) → OH* + H*"}, {"series": "dissociative adsorption, as the crystal changes (reaction: H₂O(g) → OH* + H*; face: (110); cover of the other sites: none; site: two bonded surface atoms)", "what_changes": "the crystal", "here": "GaSb, at two bonded surface atoms (bare Ga and bare Sb)"}], "method": {"slab": "The slab has 5 atomic layers, and was built at the bulk's r²SCAN+rVV10 lattice constants. Its lowest layer is held, as is the underside's ending of H. The top's reconstruction and cover were chosen, and weren't tested against others. For this record DFT relaxed all but the 24 held atoms of the slab's 72 (Ga₃₀Sb₃₀H₁₂), in a periodic cell of 12.95 by 12.21 Å at 90° (1.58 nm²) that is 25 Å high.", "dft": "Plane-wave PAW DFT in our DFT code, with a cutoff of 540 eV (around which the plane waves fade out), a 2×2 mesh of k-points shifted from Γ by 0.5 and 0.5 of a step, Gaussian smearing of 0.02 eV and a dipole correction. Each gas is one molecule in a box, at the same cutoff. Structures were converged on r²SCAN+rVV10's own forces, to 0.03 eV/Å unless a doubt says otherwise, by our optimiser, in which a learned potential only chooses the next point. Each energy is then a single point with a search for lower electronic states, magnetic ones included. The values in HSE06-D3(BJ), rev-vdW-DF2, RPBE and ωB97M-V are such single points on r²SCAN+rVV10's structures, and not those methods' own minima or saddles. RPBE has no dispersion term, so can put a state that dispersion binds, as it does a large adsorbed molecule, far too high.", "search": "Paths were searched with the potential PET-MAD (PET-MAD-S 1.6, learned from r²SCAN without spin), with D3(BJ) added. From 2 choices of reacting atoms it relaxed 98 poses with the bonds half made, tried to climb from 12 of them to saddles, and drove the bonds from 10 other starts, and found 10 paths, repeats included. The choices were of these sorts: OH goes to the Ga atom and H to the Sb atom; OH goes to the Sb atom and H to the Ga atom. 2 of the lowest paths were then tried in DFT. The record gives one that runs downhill from the gas if there is one, and otherwise the lowest, preferring those without side reactions. Each saddle has a negative curvature in DFT, and was followed down on both sides. A lower path, or another reaction altogether, may exist. Any barrier between the gas and the path's start wasn't searched for in DFT. For the product, DFT also began from a like step's form, with this step's elements put in and relaxed on a learned potential.", "zero_point_terms": "They are harmonic, from the vibrations of 9 atoms at and around the reacting bonds, with all the others held. Each is for r²SCAN+rVV10's own states, and needn't suit a method whose value is between others.", "warnings": "The optimiser's points go through the program's interface for dynamics, which can warn of a trajectory's energy whenever the search jumps to an unrelated structure. A real change of electronic state at a given structure shows against its single point, and is then listed as a doubt."}, "known_errors": ["This sort of step missed our check against measurements. Against 3 measured activation energies of hydrides' and HCl's sticking on Si(001) and Ge(001), with zero-point terms added and the lowest of our mechanisms for each, r²SCAN+rVV10 was off by 0.33 eV on average (98% of their mean size), and too low in each. On the same structures the error was 0.26 eV (77%) in HSE06-D3(BJ), 0.21 eV (62%) in rev-vdW-DF2, 0.19 eV (57%) in RPBE. An apparent activation energy of sticking is only a rough measure of the saddle's energy from the gas.", "In 94 random steps of this kind, a second search with two to four times the tries found a path more than 0.1 eV lower, or one with no barrier, in 6, where barriers averaged 1.0 eV. Six slower ones hadn't ended, and neither search can find a mechanism that wasn't among its routes.", "On our structures, mostly of non-metals, VASP's single points repeated 133 of r²SCAN+rVV10's barriers to 0.008 eV on average (1% of their mean size), and 159 reaction energies to 0.012 eV (1%). A finer k-mesh moved such values by under 0.01 eV on average (under 1%), and by 0.17 eV at most.", "Energies are electronic ones, extrapolated to no smearing, with no zero-point, thermal or entropy terms and no spin–orbit coupling. They hold for this slab and coverage, and the slab's size wasn't varied for this case."], "reacting_bonds": {"site_and_mechanism": "OH goes to the Ga atom and H to the Sb atom", "bonds_to_form": ["O73–Ga8", "H74–Sb4"], "bonds_to_break": ["O73–H74"]}, "outcome": "One saddle was found on the path.", "values": [{"quantity": "barrier", "definition": "The energy of the saddle less that of the adsorbed complex. The path itself starts 0.10 eV above the latter, and no barrier between those two was calculated.", "eV": {"r²SCAN+rVV10": 1.53, "HSE06-D3(BJ)": 1.64, "rev-vdW-DF2": 1.42, "RPBE": 1.42, "ωB97M-V": 1.73}, "agreement": "The slab's 4 methods with dispersion span 0.31 eV, or 20% of r²SCAN+rVV10's value.", "zero_point_term_to_add_eV": {"r²SCAN+rVV10": -0.19}}, {"quantity": "saddle's energy from the gas", "definition": "The energy of the saddle less that of the reactants apart. It's negative where the saddle lies below the gas's level.", "eV": {"r²SCAN+rVV10": 0.7, "HSE06-D3(BJ)": 0.85, "rev-vdW-DF2": 0.75, "RPBE": 1.09, "ωB97M-V": 0.91}, "agreement": "The slab's 4 methods with dispersion agree on the sign, and span 0.21 eV, or 30% of r²SCAN+rVV10's value. RPBE, without dispersion, has the same sign as r²SCAN+rVV10.", "zero_point_term_to_add_eV": {"r²SCAN+rVV10": -0.1}}, {"quantity": "reverse barrier", "definition": "The energy of the saddle less that of the path's end.", "eV": {"r²SCAN+rVV10": 0.73, "HSE06-D3(BJ)": 0.76, "rev-vdW-DF2": 0.66, "RPBE": 0.65, "ωB97M-V": 0.9}, "agreement": "The slab's 4 methods with dispersion span 0.24 eV, or 33% of r²SCAN+rVV10's value.", "zero_point_term_to_add_eV": {"r²SCAN+rVV10": -0.05}}, {"quantity": "adsorption energy", "definition": "The energy of the adsorbed complex less that of the reactants apart. It's negative where the gas binds, before it reacts. Only places near the reacting sites were searched.", "eV": {"r²SCAN+rVV10": -0.83, "HSE06-D3(BJ)": -0.79, "rev-vdW-DF2": -0.68, "RPBE": -0.34, "ωB97M-V": -0.82}, "agreement": "The slab's 4 methods with dispersion agree on the sign, and span 0.15 eV, or 18% of r²SCAN+rVV10's value. RPBE, without dispersion, has the same sign as r²SCAN+rVV10.", "zero_point_term_to_add_eV": {"r²SCAN+rVV10": 0.09}}, {"quantity": "reaction energy", "definition": "The energy of the path's end less that of the reactants apart. It's negative where the step releases energy. The product is the minimum in which this path ends, and may not be the lowest.", "eV": {"r²SCAN+rVV10": -0.03, "HSE06-D3(BJ)": 0.1, "rev-vdW-DF2": 0.09, "RPBE": 0.44, "ωB97M-V": 0.01}, "agreement": "The slab's 4 methods with dispersion lie on both sides of zero, and span 0.13 eV.", "zero_point_term_to_add_eV": {"r²SCAN+rVV10": -0.05}}, {"quantity": "reaction energy to the lowest product found", "definition": "The same equation's energy, to the lowest product found, which DFT relaxed from a form that this or a like step had reached. This case's series take this value. Its route or site, before it relaxed: OH goes to the Ga atom and H to the Sb atom. In it Sb4 is bonded to H74, Ga7, Ga16 and Ga8; Ga8 is bonded to O73, Sb5, Sb20 and Sb4; O73 is bonded to H75 and Ga8; H74 is bonded to Sb4.", "eV": {"r²SCAN+rVV10": -0.32, "HSE06-D3(BJ)": -0.24, "rev-vdW-DF2": -0.16, "RPBE": 0.16, "ωB97M-V": -0.31}, "agreement": "The slab's 4 methods with dispersion agree on the sign, and span 0.16 eV, or 50% of r²SCAN+rVV10's value. RPBE, without dispersion, has the opposite sign to r²SCAN+rVV10."}], "rate_constants": {"about": "log₁₀ of rates in s⁻¹ over one saddle at one site, by harmonic transition-state theory. Each takes its method's energies, and r²SCAN+rVV10's quantum vibrations of the atoms that the zero-point terms cover, with those under 50 cm⁻¹ raised to that. The spread is that of the methods with dispersion. It isn't the whole error, since tunnelling, other paths, anharmonic motion and the other atoms' entropy are left out. None is given where a barrier is too low for the theory, or from a molecule that the method binds by under 3kT. They haven't been checked against measurements, and aren't rates of growth or etching.", "tables": [{"of": "From the gas over the saddle. It's for a free site and an ideal gas at 1 Torr, and holds while adsorbed molecules mostly desorb again. None is given where they would mostly fill the site.", "rates": [{"celsius": 400, "log10_per_second": {"r²SCAN+rVV10": -1.9, "HSE06-D3(BJ)": -3.0, "rev-vdW-DF2": -2.2, "RPBE": -4.8, "ωB97M-V": -3.5}, "spread_in_decades": 1.6}, {"celsius": 550, "log10_per_second": {"r²SCAN+rVV10": -1.0, "HSE06-D3(BJ)": -1.9, "rev-vdW-DF2": -1.3, "RPBE": -3.4, "ωB97M-V": -2.3}, "spread_in_decades": 1.3}, {"celsius": 700, "log10_per_second": {"r²SCAN+rVV10": -0.3, "HSE06-D3(BJ)": -1.1, "rev-vdW-DF2": -0.6, "RPBE": -2.3, "ωB97M-V": -1.4}, "spread_in_decades": 1.1}]}, {"of": "From the adsorbed complex over the saddle. The molecule can desorb instead, so this doesn't rank gases by how readily they react.", "rates": [{"celsius": 400, "log10_per_second": {"r²SCAN+rVV10": 2.8, "HSE06-D3(BJ)": 1.9, "rev-vdW-DF2": 3.6, "RPBE": 3.6, "ωB97M-V": 1.3}, "spread_in_decades": 2.3}, {"celsius": 550, "log10_per_second": {"r²SCAN+rVV10": 4.7, "HSE06-D3(BJ)": 3.9, "rev-vdW-DF2": 5.3, "RPBE": 5.3, "ωB97M-V": 3.4}, "spread_in_decades": 1.9}, {"celsius": 700, "log10_per_second": {"r²SCAN+rVV10": 6.0, "HSE06-D3(BJ)": 5.4, "rev-vdW-DF2": 6.5, "RPBE": null, "ωB97M-V": 4.9}, "spread_in_decades": 1.6}]}, {"of": "Backwards from the path's end over the saddle.", "rates": [{"celsius": 400, "log10_per_second": {"r²SCAN+rVV10": 7.4, "HSE06-D3(BJ)": 7.1, "rev-vdW-DF2": 7.9, "RPBE": 7.9, "ωB97M-V": 6.0}, "spread_in_decades": 1.9}, {"celsius": 550, "log10_per_second": {"r²SCAN+rVV10": 8.3, "HSE06-D3(BJ)": 8.1, "rev-vdW-DF2": 8.7, "RPBE": 8.8, "ωB97M-V": 7.2}, "spread_in_decades": 1.5}, {"celsius": 700, "log10_per_second": {"r²SCAN+rVV10": 9.0, "HSE06-D3(BJ)": 8.8, "rev-vdW-DF2": 9.3, "RPBE": 9.4, "ωB97M-V": 8.0}, "spread_in_decades": 1.3}]}]}, "states": {"about": "All of these are r²SCAN+rVV10's, unless a key names another method. An atom's number is its place in the cell, and a bonded neighbour is any atom within about 1.3 times the sum of the covalent radii, which at a saddle can be a mere contact. Energies count from the surface before the step, with any arriving gas far away. An imaginary wavenumber is from DFT's curvature along a direction that the optimiser's model gave, so its size is a lower limit. Stiff vibrations are the harmonic ones above 1300 cm⁻¹, of the atoms around the reacting bonds alone. A slab's gap and edges are those of the whole thin slab at its k-points, surface states and underside included, so they aren't the material's own. Those points omit Γ, so they can overstate even the slab's gap, and serve only to compare states. Where a molecule has no bound empty level, its LUMO is a state of its box. The dipole is the whole cell's, and is positive where its positive end is on top.", "in_order": [{"state": "the surface before the step", "is": "a minimum", "bonded_neighbours_Å": {"Sb4": "Ga7 2.63, Ga8 2.63, Ga16 2.67", "Ga8": "Sb20 2.61, Sb5 2.63, Sb4 2.63"}, "bader_charges_e": {"Sb4": -0.29, "Ga8": 0.33}, "gap_eV": {"r²SCAN+rVV10": 1.35, "HSE06-D3(BJ)": 1.69}, "band_edges_from_the_vacuum_eV": {"r²SCAN+rVV10": {"highest_filled": -5.06, "lowest_empty": -3.72}, "HSE06-D3(BJ)": {"highest_filled": -5.2, "lowest_empty": -3.51}}, "dipole_e_Å": 0.03}, {"state": "the arriving gas", "is": "a molecule of H₂O", "lengths_Å": {"O73–H74": 0.96}, "stiff_vibrations_per_cm": [1642, 3812, 3915], "bonded_neighbours_Å": {"O73": "H74 0.96, H75 0.96", "H74": "O73 0.96"}, "bader_charges_e": {"O73": -1.14, "H74": 0.57}, "homo_lumo_gap_eV": {"r²SCAN+rVV10": 7.22, "HSE06-D3(BJ)": 7.97}}, {"state": "the adsorbed complex", "is": "a minimum off the path, the lowest that was found with the gas whole, which may lie at another site", "energy_eV": -0.83, "lengths_Å": {"O73–H74": 0.97, "O73–Ga8": 2.17, "H74–Ga8": 2.68}, "stiff_vibrations_per_cm": [1622, 3565, 3626], "bonded_neighbours_Å": {"Ga8": "O73 2.17, Sb20 2.63, Sb4 2.65, Sb5 2.65", "O73": "H75 0.97, H74 0.97, Ga8 2.17", "H74": "O73 0.97"}, "bader_charges_e": {"Ga8": 0.54, "O73": -1.2, "H74": 0.6, "sum over the atoms from the gas": -0.01}, "gap_eV": {"r²SCAN+rVV10": 1.38, "HSE06-D3(BJ)": 1.73}, "dipole_e_Å": 0.11}, {"state": "the path's start", "is": "a minimum", "energy_eV": -0.73, "lengths_Å": {"O73–Ga8": 2.18, "H74–Sb4": 3.47, "O73–H74": 0.97}}, {"state": "the saddle", "is": "a saddle", "energy_eV": 0.7, "lengths_Å": {"O73–Ga8": 1.9, "H74–Sb4": 1.9, "O73–H74": 1.48}, "angles_deg": {"H74–O73–Ga8": 70, "O73–H74–Sb4": 166}, "imaginary_wavenumber_per_cm": 877, "stiff_vibrations_per_cm": [3696], "bonded_neighbours_Å": {"Sb4": "H74 1.90, Ga7 2.62, Ga16 2.67, Ga8 3.21", "Ga8": "O73 1.90, H74 1.98, Sb5 2.60, Sb20 2.60, Sb4 3.21", "O73": "H75 0.97, Ga8 1.90", "H74": "Sb4 1.90, Ga8 1.98"}, "bader_charges_e": {"Sb4": -0.19, "Ga8": 0.77, "O73": -1.16, "H74": 0.01, "sum over the atoms from the gas": -0.59}, "gap_eV": {"r²SCAN+rVV10": 1.4, "HSE06-D3(BJ)": 1.76}, "dipole_e_Å": -0.1, "other_bonds_since_the_reactants": "Sb4–Ga8 parted"}, {"state": "the path's end", "is": "a minimum", "energy_eV": -0.03, "lengths_Å": {"O73–Ga8": 1.8, "H74–Sb4": 1.76, "O73–H74": 2.89}, "stiff_vibrations_per_cm": [1706, 3779], "bonded_neighbours_Å": {"Sb4": "H74 1.76, Ga7 2.62, Ga16 2.67", "Ga8": "O73 1.80, H74 1.94, Sb5 2.60, Sb20 2.62", "O73": "H75 0.96, Ga8 1.80", "H74": "Sb4 1.76, Ga8 1.94"}, "bader_charges_e": {"Sb4": 0.13, "Ga8": 0.89, "O73": -1.21, "H74": -0.38, "sum over the atoms from the gas": -1.03}, "gap_eV": {"r²SCAN+rVV10": 1.4, "HSE06-D3(BJ)": 1.75}, "dipole_e_Å": -0.15, "other_bonds_since_the_reactants": "Ga8–H74 formed, and Sb4–Ga8 parted"}]}, "structures": {"about": "Positions in Å of the reacting groups and the atoms that hold them, with the vacuum along +z. The slab is periodic in its plane, so two bonded atoms may be printed a cell apart. The minima and saddles are r²SCAN+rVV10's.", "the path's start": "Sb4 2.15 4.28 16.27; Sb5 6.44 4.32 16.31; Ga7 -0.02 5.56 15.53; Ga8 4.28 5.75 15.72; Ga16 2.15 3.01 13.94; Sb20 4.32 7.55 13.81; O73 4.12 7.18 17.35; H74 3.65 6.82 18.11; H75 3.63 7.99 17.10", "the saddle": "Sb4 2.02 4.17 16.37; Sb5 6.45 4.23 16.32; Ga7 -0.09 5.49 15.57; Ga8 4.61 5.98 15.79; Ga16 2.20 3.07 13.95; Sb20 4.31 7.57 13.75; O73 3.88 6.80 17.34; H74 2.93 5.78 16.83; H75 3.48 7.66 17.16", "the path's end": "Sb4 2.05 4.24 16.25; Sb5 6.48 4.25 16.33; Ga7 -0.11 5.53 15.51; Ga8 4.83 6.23 15.97; Ga16 2.11 2.97 13.91; Sb20 4.37 7.60 13.79; O73 4.48 7.09 17.51; H74 3.08 5.48 15.56; H75 3.94 7.88 17.40"}, "run_times": ["relaxations with the learned potential PET-MAD and D3(BJ) (72 atoms): 19 s on 8 vCPUs (AMD EPYC).", "search for the step's paths with the learned potential PET-MAD and D3(BJ) (75 atoms): 1,218 s on 16 vCPUs (Intel Xeon).", "r²SCAN+rVV10 relaxation in our DFT code, with the learned potential PET-MAD choosing the steps, 4 runs (72 to 75 atoms): 109 to 146 s each on 16 vCPUs (AMD EPYC 9755, Intel Xeon).", "r²SCAN+rVV10 single point in our DFT code, with a search for lower electronic states, 7 runs (72 to 75 atoms): 93 to 355 s each on 16 vCPUs (AMD EPYC, AMD EPYC 9755, Intel Xeon, Intel Xeon Platinum 8488C).", "r²SCAN+rVV10 relaxation of a molecule in our DFT code, with the learned potential PET-MAD choosing the steps (3 atoms): 17 s on 8 vCPUs (AMD EPYC).", "r²SCAN+rVV10 single point of a molecule in our DFT code, with a search for lower electronic states (3 atoms): 13 s on 8 vCPUs (AMD EPYC).", "r²SCAN+rVV10 search for saddles and their ends in our DFT code, with the learned potential PET-MAD choosing the steps (75 atoms): 1,786 s on 16 vCPUs (Intel Xeon).", "rev-vdW-DF2 single point in our DFT code, with a search for lower electronic states, 2 runs (72 to 75 atoms): 156 to 205 s each on 16 vCPUs (AMD EPYC 9755).", "RPBE single point in our DFT code, with a search for lower electronic states, 2 runs (72 to 75 atoms): 118 to 171 s each on 16 vCPUs (AMD EPYC, AMD EPYC 9755).", "HSE06-D3(BJ) single point in our DFT code, with a search for lower electronic states, 2 runs (72 to 75 atoms): 26 to 27 s each on one H100.", "ωB97M-V single point in our DFT code, with a search for lower electronic states, 2 runs (72 to 75 atoms): 76 to 83 s each on one H100.", "rev-vdW-DF2 single point of a molecule in our DFT code, with a search for lower electronic states (3 atoms): 9 s on 8 vCPUs (AMD EPYC).", "RPBE single point of a molecule in our DFT code, with a search for lower electronic states (3 atoms): 5 s on 8 vCPUs (AMD EPYC).", "HSE06-D3(BJ) single point of a molecule in our DFT code, with a search for lower electronic states (3 atoms): 10 s on 8 vCPUs (AMD EPYC).", "ωB97M-V single point of a molecule in our DFT code, with a search for lower electronic states (3 atoms): 30 s on 8 vCPUs (AMD EPYC).", "rev-vdW-DF2 single points on 3 structures in our DFT code, with a search for lower electronic states (75 atoms): 739 s on 16 vCPUs (Intel Xeon).", "RPBE single points on 3 structures in our DFT code, with a search for lower electronic states (75 atoms): 436 s on 16 vCPUs (AMD EPYC 9755).", "HSE06-D3(BJ) single points on 3 structures in our DFT code, with a search for lower electronic states (75 atoms): 79 s on one H100.", "ωB97M-V single points on 3 structures in our DFT code, with a search for lower electronic states (75 atoms): 243 s on one H100.", "r²SCAN+rVV10 force constants by finite differences in our DFT code, 4 runs (72 to 75 atoms): 1,168 to 1,738 s each on 16 vCPUs (AMD EPYC 9755, Intel Xeon).", "r²SCAN+rVV10 force constants by finite differences in our DFT code (3 atoms): 33 s on 8 vCPUs (AMD EPYC)."]}